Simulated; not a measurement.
{"formula": "CaLaCo", "space_group": "Cmcm", "property": "relaxed structure and formation energy", "method": {"name": "r²SCAN", "program": "dft", "known_error": "On magnetic metals in our tests, it missed measured formation enthalpies by 0.08 eV per atom and volumes by 2% on average. Its competing phases and elements may have used any of our builds. Put on one zero, their energies agreed within 0.13 meV per atom in nine of ten, but about one magnetic run in fifty ended in another state."}, "notes": ["A learned potential took the relaxation's first steps, and DFT finished it. No distortion of lower symmetry was looked for, except any that an order of spins or orbitals brings, so the crystal may be unstable against one.", "The hull is built from a list of measured and predicted phases of these elements, in the same method. Most of those were relaxed by a learned potential and then loosely by DFT, which in a few left the potential's cell as it was.", "In our tests the cohesive energies of 22 transition metals missed by 0.4 eV per atom on average, and a compound carries its elements' errors in proportion.", "The states at the Fermi level are averaged over about 0.1 eV.", "r²SCAN puts the magnetic metals Cr, Fe and Co too low in energy beside many of their compounds, so one that has been made can seem unstable, most of all where that element is among its competing phases. In our tests, the formation energies of CoSb, Co₂P, Zr₂Co, HfCo₂, FeGe, FeSi and Cr₃Si lay about 0.1 to 0.2 eV per atom above measured ones, but those of Pt's alloys with Cr or Fe (CrPt₃, FePt, FePt₃ and Fe₃Pt) lay about as far below.", "r²SCAN can give a metal moments that are too large, or that the real one lacks, and can choose the wrong order."], "caution": "Some of these results are doubtful; see the notes after them.", "values": {"formation_energy_eV_per_atom": 0.026, "energy_above_hull_meV_per_atom": 73, "cohesive_energy_eV_per_atom": 3.55, "band_gap_eV": 0.0, "states_at_fermi_level_per_eV_per_atom": 0.73, "unenhanced_sommerfeld_coefficient_mJ_per_K2_per_mol_of_atoms": 1.71, "density_g_per_cm3": 4.2, "volume_Å3_per_atom": 31.33, "magnetic_order": "antiferromagnetic", "kind_of_order_is_decided_in_this_method": true, "net_moment_μB_per_formula_unit": 0.0, "dimensions_of_bonding": 3, "is_polar": false, "nearest_neighbours_Å": {"Co–Co": 2.26, "La–Co": 2.98, "Ca–Ca": 3.89}, "neighbours": {"Ca": "8 Ca (4 at 3.89, 2 at 4.01 and 2 at 4.07 Å), 1 Co at 3.92 Å and 4 La at 3.99 Å", "La": "6 Co (2 at 2.98 and 4 at 3.07 Å), 6 La (2 at 3.87, 2 at 4.01 and 2 at 4.07 Å) and 4 Ca at 3.99 Å", "Co": "2 Co at 2.26 Å (125° apart), 6 La (2 at 2.98 and 4 at 3.07 Å) and 1 Ca at 3.92 Å"}, "lowest_mixture_of_other_formulas": [{"formula": "LaCo", "space_group": "P6_3/mmc", "share_of_atoms": 0.667, "formation_energy_eV_per_atom": -0.07, "structure_is_from": "our own calculations"}, {"formula": "Ca", "share_of_atoms": 0.333}], "energy_above_that_mixture_meV_per_atom": 73}, "structure": {"cell": {"a": 4.071, "b": 23.043, "c": 4.008}, "sites": [["Ca", "4c", 0, 0.1926, 0.25], ["La", "4c", 0, 0.4283, 0.25], ["Co", "4c", 0, 0.0226, 0.25]], "relaxed_in": "r²SCAN", "before_relaxation": {"source": "a calculated one from the Alexandria database", "space_group": "Cmcm", "cell": {"a": 3.976, "b": 22.259, "c": 3.971}, "sites": [["Ca", "4c", 0, 0.1903, 0.25], ["La", "4c", 0, 0.429, 0.25], ["Co", "4c", 0, 0.0297, 0.25]]}}, "notes_on_the_results": {"notes": ["The formation energy is relative to fcc Ca, double hcp La and ferromagnetic fcc Co (lower in r²SCAN than its usual form).", "Another structure of this formula, one built by analogy with a form of NaLaCo, in space group P-3m1, lies 51 meV per atom below the crystal. That structure has a formation energy of −0.025 eV per atom and 32.5 Å³ per atom, and is listed with 6 atoms in its primitive cell. On its own mesh of k-points, that structure's gap is zero in r²SCAN.", "In its magnetic order, a distortion strains the crystal by up to 0.4%, which is averaged out in the structure that is given."]}, "run_times": {"relaxation_and_ground_state": ["The learned potential PET-OMat, first guess at the structure, which DFT may not use (6 atoms): 6 s on 4 vCPUs (AMD EPYC).", "r²SCAN single point, 8 runs: from 7 s (6 atoms, 243 k-points, light settings) to 44 s (12 atoms, 98 k-points, spin-polarised, light settings) on 4 vCPUs (AMD EPYC), summing to 3.7 min.", "r²SCAN single point, 7 runs (spin-polarised): from 11 s (12 atoms, 98 k-points, light settings) to 38 s (12 atoms, 264 k-points) on 16 vCPUs (AMD EPYC), summing to 2.5 min.", "r²SCAN relaxation, 2 runs (spin-polarised): 33 s (12 atoms, 100 k-points, 5 steps) and 49 s (6 atoms, 240 k-points, 8 steps) on 16 vCPUs (AMD EPYC).", "r²SCAN single point (6 atoms, 243 k-points, spin-polarised, light settings): 3.9 min on 4 vCPUs (AMD EPYC).", "r²SCAN single point with band energies (12 atoms, 264 k-points, bands at 182 k-points, spin-polarised): 52 s on 16 vCPUs (AMD EPYC).", "Together these used 1.8 vCPU-hours."]}}